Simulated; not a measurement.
{"material": "amorphous SiO₂/largely crystalline HfO₂ with an oxide layer of 75% Dy and 25% Zr", "family": "dipole layers between amorphous silica and largely crystalline hafnia", "design": {"dopant": "Dy", "codopant": "Zr", "share": 25}, "added_cations_1e14_per_cm2": {"Dy": 5.44, "Zr": 1.81}, "method": "Learned potentials made this structure. NEP89 quenched the two films, and PET-MAD relaxed them, and then, with every mass set to 25 u, melted the middle of the stack at 5000 K, held it at 3200 K for 4.5 ps, cooled it to 1400 K in 9 ps and then to 100 K, and relaxed it. r²SCAN in our DFT code at 500 eV (PAW, Γ point, dipole correction) then relaxed it for up to 12 steps, towards 0.12 eV/Å. Atoms tagged 0 stayed where the potentials put them, and those tagged 2 moved as one body. The undoped stacks' and crystalline oxides' values were calculated beforehand in our DFT code, with the same PAW files. A threshold shift is the vacuum step of a blank, which is the same stack with a layer of HfO₂, less this stack's. The learned potential is poor for open 4f shells, so it melted Y in place of Dy, and only the DFT relaxation tells the two apart. There Dy is trivalent, with its 4f electrons held in the core, so their levels are left out of the gap.", "check_against_measurements": "This method missed its check: for six elements, differences between mean shifts were 0.32 V off, where 0.25 was allowed and predicting no change gives 0.44. That supports a large change's direction, and not its size. The other quantities are unchecked. Measured with Dy alone, in other stacks: about −0.25 V from a 1 nm cap, of which an unknown share reached the interface (Van Elshocht et al., Journal of Vacuum Science and Technology B 27, 209, 2009). No measured shift was compared for Zr.", "limits": "There is no silicon channel, gate metal or fixed charge, and the layer was put at the interface by hand. The potentials have no explicit long-range electrostatics. PET-MAD's energies favour large dipoles more than r²SCAN's do, so it probably exaggerates differences between layers. The slab's free faces can set its gap. The melt's height is fixed by an assumed volume for each oxide, which the added thickness mostly repeats.", "note": "This is one small glass. Its step scatters from glass to glass by 0.6 to 1.2 V, depending on the layer, so only the mean of many is a prediction. A state's shares are as our DFT code divides it among the atoms, and another division would give other shares.", "caution": "Some of these results are doubtful; see the notes after them.", "zero_of_the_shifts": "The blank only adds HfO₂ to HfO₂, which should shift nothing, yet its vacuum step lies 0.26 ± 0.05 V from that of the stack with no layer, for an unknown cause. So the zero of these shifts is unsure by about that much, and those from the blank were mostly more negative than the measured ones.", "threshold_shift_of_all_cells_V": {"mean": -0.361, "standard_error": 0.074, "cells": 127, "mean_from_the_stack_with_no_layer": -0.1}, "r2SCAN": {"vacuum_step_hafnia_less_silica_eV": -0.053, "slab_gap_eV": 3.832, "highest_filled_state_shares": {"O": 0.95, "Si": 0.02, "Hf": 0.01, "Zr": 0.0, "Dy": 0.01}, "lowest_empty_state_shares": {"O": 0.66, "Si": 0.24, "Hf": 0.0, "Zr": 0.0, "Dy": 0.1}, "threshold_shift_V": -1.95, "largest_force_left_eV_per_angstrom": 1.144, "dopants": {"Dy": {"effective_coordination_number": 4.82, "oxygen_bond_angstrom": 2.24, "share_of_its_oxygens_on_Si": 0.5, "share_of_its_oxygens_on_Hf": 0.5}, "Zr": {"effective_coordination_number": 5.25, "oxygen_bond_angstrom": 2.081, "share_of_its_oxygens_on_Si": 0.36, "share_of_its_oxygens_on_Hf": 0.73}}, "Si_O_Si_bridges": 41, "oxygens_on_one_Si": 14, "O_O_bonds": 0}, "structure_from_the_learned_potentials": {"cell_angstrom": [10.5, 10.5, 30.0], "elements": "O O Si O Si Si Si O O O O Si O O O O O O O Si O Si O Si O Si Si O O Si O Si O O O O O Si O O Si O Si Si O O Si O O O O Si Si O O O Si O Si O O O O O O O O Si O Si Si O Hf O O Hf O Hf O O Hf O Hf O O O O O Hf Hf O O Hf O O O O Hf O O Hf O O O O O O O Hf Hf O O O O Hf O Hf O Hf Hf O O Hf Hf Hf O O Hf O O Hf O Hf O O O O Hf O Hf O O O O O O O Zr O O Zr O O Dy O O Dy Dy Dy O Dy O O Dy O", "tags": "011100011011011010010101011011011011110001000101111110110001100010011101221111111222212112211211212112111122122121222221122211212222211122112121111111111111111111111", "positions_angstrom": [[1.367, 3.552, 9.3], [3.153, 5.462, 10.522], [7.021, 4.724, 9.751], [2.938, 3.769, 14.407], [2.68, 0.043, 7.505], [1.785, 3.06, 7.803], [7.221, 2.867, 6.188], [10.167, 6.206, 18.159], [6.836, 8.199, 11.579], [1.906, 1.447, 7.736], [6.903, 5.878, 13.334], [3.358, 6.661, 11.621], [5.672, 4.278, 8.892], [8.985, 5.626, 15.456], [4.705, 6.658, 12.525], [3.459, 10.0, 8.851], [0.65, 2.398, 13.697], [0.466, 3.497, 6.878], [2.461, 7.602, 8.83], [1.071, 0.895, 13.266], [6.526, 1.433, 5.787], [1.18, 7.633, 13.346], [8.234, 2.994, 7.541], [7.561, 9.551, 10.933], [9.153, 5.465, 6.811], [6.241, 6.713, 12.076], [6.693, 1.304, 13.101], [6.089, 9.77, 7.021], [7.008, 0.474, 11.638], [4.136, 0.798, 14.351], [8.081, 5.749, 9.129], [0.233, 9.668, 11.152], [1.67, 3.912, 11.968], [5.876, 3.805, 6.401], [9.112, 9.515, 11.268], [1.918, 8.072, 14.668], [2.128, 6.518, 12.62], [2.461, 3.947, 10.558], [10.291, 7.312, 8.124], [7.688, 7.738, 7.599], [4.943, 3.433, 7.712], [4.353, 9.803, 14.845], [8.811, 6.591, 7.932], [9.366, 3.856, 6.658], [3.839, 0.305, 6.357], [3.639, 8.15, 10.936], [5.399, 0.698, 6.753], [3.69, 2.901, 10.485], [7.455, 3.299, 10.262], [6.355, 5.658, 10.88], [0.999, 8.668, 12.118], [9.751, 5.541, 14.029], [7.34, 4.269, 13.488], [5.242, 8.067, 8.811], [6.764, 2.935, 12.672], [0.772, 0.628, 11.648], [3.756, 8.474, 9.382], [8.5, 3.417, 5.269], [6.584, 8.789, 8.188], [5.75, 7.372, 15.983], [10.167, 6.953, 13.418], [1.533, 9.385, 7.208], [3.312, 3.668, 7.502], [7.314, 9.8, 9.237], [4.617, 1.831, 15.566], [0.505, 9.265, 9.601], [5.182, 1.82, 7.944], [9.639, 7.645, 17.52], [5.082, 1.126, 13.009], [1.58, 3.725, 13.587], [1.046, 8.33, 8.387], [9.337, 2.345, 16.326], [8.361, 9.543, 23.197], [4.863, 0.479, 24.724], [3.227, 3.799, 18.97], [1.526, 0.06, 19.199], [10.231, 1.043, 18.98], [4.861, 5.169, 19.328], [10.329, 8.396, 16.334], [4.887, 9.206, 21.01], [10.153, 2.506, 20.573], [10.108, 5.411, 22.915], [1.356, 4.292, 23.201], [3.111, 0.155, 22.912], [3.109, 5.402, 22.906], [3.119, 6.329, 18.94], [10.111, 0.16, 22.904], [7.915, 10.389, 16.892], [1.48, 5.068, 19.134], [6.61, 6.878, 24.297], [1.358, 0.477, 24.725], [8.037, 7.426, 17.217], [6.514, 8.922, 16.951], [1.356, 2.919, 24.675], [3.059, 9.069, 19.059], [1.197, 6.674, 20.518], [4.855, 2.921, 24.679], [8.23, 5.047, 19.39], [3.108, 2.877, 22.719], [6.554, 6.318, 19.015], [6.587, 2.459, 20.674], [8.358, 5.731, 24.731], [1.264, 9.246, 20.957], [8.38, 1.503, 20.817], [1.42, 4.011, 20.933], [1.574, 10.447, 17.147], [10.109, 8.134, 22.718], [6.609, 8.132, 22.714], [6.596, 7.748, 20.6], [10.11, 6.881, 24.303], [4.86, 5.729, 24.72], [4.862, 1.413, 20.917], [10.111, 2.884, 22.717], [8.412, 3.99, 21.096], [3.111, 6.876, 24.294], [3.11, 8.128, 22.71], [10.111, 1.627, 24.299], [6.611, 0.16, 22.907], [6.611, 1.625, 24.302], [3.162, 2.57, 20.618], [8.354, 9.181, 21.086], [8.361, 0.478, 24.725], [1.36, 9.542, 23.196], [3.11, 1.626, 24.303], [10.094, 7.89, 20.693], [6.467, 1.22, 18.897], [8.359, 8.173, 24.67], [3.046, 7.747, 20.532], [4.859, 8.171, 24.668], [8.362, 2.919, 24.672], [4.859, 4.288, 23.2], [6.611, 5.407, 22.909], [8.36, 4.294, 23.202], [4.858, 9.881, 17.376], [6.579, 9.005, 19.022], [4.757, 4.008, 21.08], [1.362, 8.171, 24.669], [4.861, 9.542, 23.196], [5.152, 4.78, 17.132], [4.836, 10.447, 19.341], [1.362, 5.73, 24.726], [9.848, 8.709, 18.831], [6.605, 2.88, 22.722], [6.54, 3.861, 19.321], [4.82, 6.691, 20.794], [1.435, 4.294, 17.176], [8.469, 6.676, 20.626], [9.965, 4.154, 16.703], [8.034, 4.44, 17.437], [0.599, 4.748, 14.469], [6.813, 5.719, 16.318], [3.206, 1.172, 19.035], [8.912, 4.456, 13.123], [5.649, 2.215, 10.568], [2.648, 0.883, 13.694], [10.058, 3.882, 19.038], [3.465, 3.53, 16.45], [8.337, 10.484, 19.263], [7.084, 2.031, 16.374], [1.417, 1.471, 20.803], [10.12, 0.087, 16.118], [7.423, 0.991, 14.443], [6.893, 3.975, 15.02], [2.99, 8.976, 16.27], [0.164, 10.415, 14.126]]}, "structure_after_r2SCAN": {"cell_angstrom": [10.5, 10.5, 30.0], "elements": "O O Si O Si Si Si O O O O Si O O O O O O O Si O Si O Si O Si Si O O Si O Si O O O O O Si O O Si O Si Si O O Si O O O O Si Si O O O Si O Si O O O O O O O O Si O Si Si O Hf O O Hf O Hf O O Hf O Hf O O O O O Hf Hf O O Hf O O O O Hf O O Hf O O O O O O O Hf Hf O O O O Hf O Hf O Hf Hf O O Hf Hf Hf O O Hf O O Hf O Hf O O O O Hf O Hf O O O O O O O Zr O O Zr O O Dy O O Dy Dy Dy O Dy O O Dy O", "tags": "011100011011011010010101011011011011110001000101111110110001100010011101221111111222212112211211212112111122122121222221122211212222211122112121111111111111111111111", "positions_angstrom": [[1.367, 3.552, 9.3], [3.19, 5.36, 10.522], [6.883, 4.948, 9.797], [3.043, 3.482, 14.452], [2.68, 0.043, 7.505], [1.785, 3.06, 7.803], [7.221, 2.867, 6.188], [9.249, 5.414, 18.192], [6.852, 8.246, 11.658], [1.906, 1.447, 7.736], [6.903, 5.658, 12.938], [3.328, 6.589, 11.61], [5.672, 4.278, 8.892], [8.989, 4.989, 15.532], [4.653, 6.666, 12.56], [3.459, 10.0, 8.851], [1.064, 1.885, 13.815], [0.466, 3.497, 6.878], [2.461, 7.602, 8.83], [1.097, 0.299, 13.552], [6.526, 1.433, 5.787], [0.795, 7.136, 13.224], [8.234, 2.994, 7.541], [7.488, 9.593, 10.942], [9.153, 5.465, 6.811], [6.161, 6.747, 11.996], [6.297, 1.107, 13.113], [6.089, 9.77, 7.021], [6.718, 0.439, 11.59], [4.126, 0.065, 14.588], [8.081, 5.749, 9.129], [0.163, 9.466, 11.176], [1.832, 3.568, 11.949], [5.876, 3.805, 6.401], [9.046, 9.81, 11.226], [1.383, 7.664, 14.595], [2.063, 6.347, 12.524], [2.531, 3.832, 10.524], [10.291, 7.312, 8.124], [7.688, 7.738, 7.599], [4.943, 3.433, 7.712], [4.677, 9.08, 14.95], [8.811, 6.591, 7.932], [9.366, 3.856, 6.658], [3.839, 0.305, 6.357], [3.591, 8.108, 10.935], [5.399, 0.698, 6.753], [3.78, 2.828, 10.306], [7.344, 3.667, 10.592], [6.08, 6.078, 10.556], [0.416, 8.123, 11.99], [9.62, 4.887, 14.058], [6.988, 4.066, 13.449], [5.242, 8.067, 8.811], [6.258, 2.718, 12.667], [1.096, 0.103, 11.9], [3.756, 8.474, 9.382], [8.5, 3.417, 5.269], [6.584, 8.789, 8.188], [4.653, 6.68, 16.355], [9.895, 6.279, 13.293], [1.533, 9.385, 7.208], [3.312, 3.668, 7.502], [7.314, 9.8, 9.237], [4.441, 1.15, 15.769], [0.505, 9.265, 9.601], [5.182, 1.82, 7.944], [8.863, 6.858, 17.425], [4.77, 0.601, 13.179], [1.732, 3.337, 13.556], [1.046, 8.33, 8.387], [8.935, 1.624, 16.337], [7.667, 8.586, 23.194], [4.169, -0.479, 24.721], [2.56, 2.89, 19.02], [0.818, -0.844, 19.228], [9.543, 0.176, 18.943], [4.2, 4.258, 19.387], [9.69, 7.65, 16.341], [4.165, 8.276, 21.018], [9.452, 1.601, 20.568], [9.415, 4.454, 22.913], [0.663, 3.334, 23.198], [2.417, -0.802, 22.91], [2.416, 4.445, 22.903], [2.473, 5.42, 19.03], [9.417, -0.797, 22.902], [7.245, 9.794, 16.885], [0.872, 4.164, 19.212], [5.917, 5.921, 24.295], [0.665, -0.48, 24.723], [7.267, 6.781, 16.966], [5.695, 8.376, 16.736], [0.662, 1.962, 24.672], [2.368, 8.153, 19.017], [0.486, 5.772, 20.492], [4.162, 1.963, 24.676], [7.586, 4.173, 19.345], [2.415, 1.919, 22.716], [5.906, 5.463, 18.893], [5.913, 1.581, 20.676], [7.664, 4.773, 24.729], [0.563, 8.313, 20.937], [7.712, 0.594, 20.814], [0.74, 3.076, 20.967], [0.946, 9.648, 17.178], [9.416, 7.176, 22.716], [5.916, 7.175, 22.712], [5.919, 6.923, 20.534], [9.417, 5.924, 24.3], [4.166, 4.772, 24.718], [4.173, 0.507, 20.97], [9.417, 1.927, 22.715], [7.757, 3.081, 21.067], [2.417, 5.918, 24.291], [2.416, 7.171, 22.707], [9.418, 0.67, 24.296], [5.918, -0.798, 22.904], [5.917, 0.668, 24.3], [2.466, 1.631, 20.655], [7.636, 8.275, 21.058], [7.668, -0.48, 24.722], [0.666, 8.585, 23.194], [2.417, 0.668, 24.3], [9.374, 6.98, 20.648], [5.773, 0.349, 18.998], [7.666, 7.215, 24.668], [2.386, 6.865, 20.522], [4.166, 7.213, 24.665], [7.668, 1.962, 24.67], [4.166, 3.33, 23.197], [5.917, 4.45, 22.906], [7.667, 3.337, 23.2], [4.093, 9.306, 17.393], [5.809, 8.183, 18.949], [4.106, 3.07, 21.088], [0.668, 7.214, 24.666], [4.168, 8.584, 23.194], [4.4, 3.933, 17.246], [4.16, 9.591, 19.404], [0.668, 4.772, 24.724], [9.083, 7.852, 18.808], [5.911, 1.923, 22.719], [5.903, 2.992, 19.295], [4.212, 5.792, 20.785], [0.872, 3.619, 17.194], [7.733, 5.772, 20.626], [9.392, 3.466, 16.804], [7.334, 3.62, 17.316], [0.592, 4.266, 14.222], [5.898, 5.127, 16.581], [2.485, 0.261, 19.111], [8.601, 3.819, 13.32], [5.784, 2.275, 10.432], [2.512, -0.176, 14.343], [9.424, 3.055, 19.03], [2.859, 2.696, 16.474], [7.619, 9.61, 19.222], [6.688, 1.515, 16.461], [0.689, 0.544, 20.833], [9.526, -0.65, 16.153], [7.086, 0.835, 14.416], [6.304, 3.955, 14.911], [2.444, 8.352, 16.264], [-0.204, 10.11, 14.198]]}, "notes_on_the_results": {"known_limit": "Where our DFT code holds a lanthanide's 4f shell in the core, it uses pslibrary's PAW files with an added f projector. That projector was set by agreement with VASP, so a repeat in VASP isn't wholly independent. "}, "run_times": ["melt and quench of 2 cells with the learned potential PET-MAD, 64 runs (165 atoms): 3,005 to 5,240 s each on 4 vCPUs (AMD EPYC).", "r²SCAN relaxation in our DFT code, 128 runs (165 atoms): 149 to 958 s each on 16 vCPUs (AMD EPYC, Intel Xeon).", "HSE06 single point in our DFT code, 4 runs (165 atoms): 611 to 1,019 s each on 16 vCPUs (AMD EPYC, Intel Xeon)."]}